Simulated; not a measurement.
{"formula": "HfW2O8", "space_group": "P2_13", "property": "lattice thermal conductivity", "of": {"temperature_K": 600}, "method": {"name": "the phonons' Boltzmann equation with three-phonon, four-phonon and isotope scattering, and wave-like tunnelling between branches, on forces from r²SCAN", "program": "The DFT code, phono3py 4.13 and FourPhonon 1.3, with our own scripts for the force constants", "known_error": "In our tests near 300 K, some in PBEsol, crystals that were too anharmonic for this method or had imaginary modes came out at 0.3 to 4 times the measured value."}, "notes": ["The crystal is taken as perfectly ordered, and any mixing of its elements on one kind of site, as in a solid solution, would usually lower the conductivity, and greatly if their masses differ widely.", "Wavevectors q are in the reciprocal axes of the conventional cell.", "The values leave out spin–orbit coupling.", "The remaining notes are on the crystal's structure and ground state.", "In a wide-gap oxide of Ti, V, Nb, Ta, Mo or W, the gap in r²SCAN is typically 0 to 15% below the measured edge of absorption, by our tests."], "caution": "Some of these results are doubtful; see the notes after them.", "structure": {"cell": {"a": 9.171}, "sites": [["Hf", "4a", 0.2515, 0.2515, 0.2515], ["W", "4a", 0.5913, 0.5913, 0.5913], ["W", "4a", 0.8509, 0.8509, 0.8509], ["O", "4a", 0.4834, 0.4834, 0.4834], ["O", "4a", 0.7418, 0.7418, 0.7418], ["O", "12b", 0.038, 0.8069, 0.8178], ["O", "12b", 0.0446, 0.3028, 0.188]], "relaxed_in": "r²SCAN", "starting_structure": "a calculated one from the Materials Project"}, "values": {"conductivity_W_per_m_K": null}, "ground_state": {"method": "r²SCAN", "program": "dft", "energy_above_hull_meV_per_atom": 40, "magnetic_order": "none"}, "notes_on_the_results": {"notes": ["The conductivity isn't settled, since at 600 K the calculated widths of its phonons are on average 23.6% of their frequencies, counting none as over 100%, and we trust this perturbation theory only up to 8%. Without four-phonon scattering, whose calculated rates are unsure once they are so high, the mean width would be 8.2%. The fitted force constants give no imaginary phonon.", "The solution itself came to 0.80 W/(m K), as a mean over directions. That and the figures below may be far off, and count as no values. In our tests, crystals that were too anharmonic mostly came out at 0.4 to 0.9 times their measured conductivities, but CuI at 4 times. The force constants were fitted to the forces in 32 randomly displaced supercells, with Born charges found by perturbation theory with r²SCAN.", "The heat capacity is 2.14 MJ/(m³ K). In displacements as large as classical thermal motion's, the cubic forces are 20% of the harmonic ones. The strongest bonds set that figure, which says little of a loosely held atom. Over all the modes, most of which carry little heat, the phonons' widths are on average 23.6% of their frequencies, and would be 8.2% without four-phonon scattering. Four-phonon collisions make 53% of the scattering of those that carry the heat.", "Half of the heat is carried by phonons below 48 cm⁻¹, and nine tenths below 321, in a spectrum that reaches 1041 and whose widest gap runs from 396 to 758. Half is carried by free paths of over 0.35 nm, in modes that hold 2.7% of the heat capacity. Half is carried by phonons that are faster than 1.1 km/s, and half by those that live longer than 0.38 ps. These medians follow whichever modes still carry the heat, so more scattering can raise them.", "By frequency, in steps of 100 cm⁻¹ from zero, the shares of the heat are 64, 17, 6, 8, 0, 0, 0 and 1%, with 4% above 800. By branch, counted from the lowest at each wavevector, the first 6 carry 19, 12, 4, 2, 5 and 2%, and the other 126 together 57%.", "These are the 8 modes with the largest shares of the heat on this mesh of 125 wavevectors, each with its number of equivalent wavevectors, its frequency, speed and lifetime, and their joint share: branch 1 at q = (1/5, 0, 0), ×6, 13 cm⁻¹, 1.8 km/s, 5.3 ps, 13.8%; branch 2 at q = (1/5, 0, 0), ×6, 16 cm⁻¹, 2.0 km/s, 2.9 ps, 8.9%; branch 7 at q = (1/5, 1/5, 0), ×12, 47 cm⁻¹, 2.8 km/s, 0.54 ps, 5.7%; branch 1 at q = (1/5, 1/5, 0), ×12, 20 cm⁻¹, 1.6 km/s, 0.67 ps, 2.4%; branch 3 at q = (1/5, 0, 0), ×6, 33 cm⁻¹, 2.0 km/s, 0.67 ps, 2.2%; branch 5 at q = (2/5, 2/5, 0), ×12, 43 cm⁻¹, 1.1 km/s, 1.2 ps, 1.5%; branch 2 at q = (1/5, 1/5, 0), ×12, 22 cm⁻¹, 0.86 km/s, 1.1 ps, 1.2%; branch 9 at q = (1/5, 1/5, 1/5), ×8, 54 cm⁻¹, 1.6 km/s, 0.59 ps, 1.1%. The modes nearest Γ also stand for the longer waves that the mesh misses, so their shares, and those of the lowest frequencies, depend on the mesh. The four-phonon rates are sampled at random, so the lifetime and share of a mode that is scattered mostly that way can be far off.", "It would be 12% higher without four-phonon scattering, the same with one isotope of each element, and the same by relaxation times, which treat every collision as resisting the flow. Tunnelling between modes gives 92% of it, or 0.74 W/(m K), which is left out of the shares of the heat above. Tunnelling isn't calculated again for any figure in grains, with one isotope or without four-phonon scattering. In grains of 100 nm, whose walls scatter every phonon, it is 0.80 W/(m K), or 100% as much.", "At 600 K its phonons are strongly damped. Heat then also shifts their frequencies, which is left out, and can change the value by a third or more. The widths and the four-phonon share may be too high, and the conductivity too low, since the crystal has stiff bonds, with phonons up to 1041 cm⁻¹, and where such bonds swing, as in a molecular ion, this method can overstate four-phonon scattering.", "A separate calculation of its harmonic spectrum, by frozen waves, found no imaginary mode at its own wavevectors."]}, "run_times": {"this_property": ["Drawing of randomly displaced supercells: 4 s on 4 vCPUs (Intel Xeon).", "r²SCAN single point, 36 runs: from 11 s (132 atoms, 1 k-point) to 84 s (220 atoms, 4 k-points) on 16 vCPUs, summing to 19 min.", "r²SCAN DFPT permittivity and Born charges with their ground state (44 atoms, 3×3×3 k-mesh, 3×3×3 k-mesh for the density and further k-points of its own for the field's response): 40 s on 16 vCPUs (AMD EPYC).", "phono3py and FourPhonon, phonon Boltzmann transport with three-phonon scattering and randomly sampled four-phonon processes, after a fit of force constants to given forces (44 atoms, 125 three-phonon q-points): 2.6 min on 16 vCPUs (AMD EPYC).", "Together these used 6.0 vCPU-hours."]}}